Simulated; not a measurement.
{"formula": "Zr3TiN4", "space_group": "R-3m", "property": "vacancy", "of": {"defect": "Ti vacancy", "ends_as": "Zr on Ti's site beside a vacancy of Zr", "charge": 0}, "method": {"name": "r²SCAN supercell, relaxed in a fixed cell", "program": "dft", "known_error": "In 25 pure metals the vacancy's energy was 0.3 eV from the measured one on average and up to 1.1 eV off; no alloy or metallic compound was checked, and of magnetic compounds only two oxides, whose O vacancies were 0.3 and 0.9 eV too high."}, "notes": ["It is in a supercell of 72 atoms that repeats every 9.6 Å.", "In the compound the chemical potential of Ti is at most its element's, and wherever it is lower, the vacancy costs less by as much."], "values": {"formation_energy_with_its_atom_put_in_its_element_eV": 2.34, "the_same_with_no_atom_moved_eV": 4.2, "element_as": "ω-Ti (space group P6/mmm, lower in r²SCAN than its usual form)", "change_of_net_moment_muB": 0.0}, "structure": {"cell": {"a": 3.188, "c": 31.149}, "sites": [["Zr", "3a", 0, 0, 0], ["Zr", "6c", 0, 0, 0.2471], ["Ti", "3b", 0, 0, 0.5], ["N", "6c", 0, 0, 0.1288], ["N", "6c", 0, 0, 0.3766]], "relaxed_in": "r²SCAN", "starting_structure": "a calculated one from the Alexandria database"}, "ground_state": {"method": "r²SCAN", "program": "dft", "energy_above_hull_meV_per_atom": 48, "magnetic_order": "none"}, "notes_on_the_results": {"notes": ["Relaxing moves the nearest atoms: 6 N by 0.05 Å outwards on average. One Zr atom moves into the empty site and leaves its own, so the defect is an antisite beside a vacancy of Zr. The distances that shorten by 0.4 Å or more, to under 3.6 Å, are 1 N–Zr from 3.68 to 2.22 Å, 2 Zr–Zr from 5.34 to 3.17 Å, 1 N–Zr from 3.91 to 2.27 Å, 1 Zr–Zr from 6.22 to 3.23 Å, 2 N–Zr from 4.87 to 2.29 Å, 2 Ti–Zr from 4.45 to 3.25 Å and 2 more, which may include new bonds.", "A learned potential (PET-OMat) gave DFT its first guess, and found no other low minimum by pushing the atoms around this vacancy. The potential also relaxed nearby atoms of other elements into the empty site. Only its lowest result was a further starting structure for DFT, with one Zr moved in from 3.1 Å away. That led to the lowest form. No run began with a new bond between the anions around the site that the Zr left, which might lower the form with the moved Zr. A form with the site still empty could persist behind a barrier, which wasn't calculated. Such a search can miss a still lower form. Also relaxed: the same site from its first guess, 0.73 eV higher (its largest move is N's 0.11 Å)."]}, "run_times": {"this_property": ["The learned potential PET-OMat, relaxations of a supercell with a vacancy (71 atoms, 1 defect position): 50 s on 16 vCPUs (AMD EPYC).", "r²SCAN relaxation in a fixed cell (71 atoms, 24 k-points, 5 steps): 29 s on 16 vCPUs (AMD EPYC).", "r²SCAN single point, 3 runs (71 atoms): from 39 s (24 k-points, spin-polarised) to 1.8 min (180 k-points) on 16 vCPUs (AMD EPYC), summing to 3.1 min.", "r²SCAN single point (71 atoms, 24 k-points): 75 s on 4 vCPUs (Intel Xeon Platinum 8488C).", "r²SCAN single point (8 atoms, 1,620 k-points): 4 s on one H100 GPU.", "r²SCAN single point, 3 runs: from 14 s (8 atoms, 216 k-points) to 11 min (71 atoms, 24 k-points, spin-polarised) on 4 vCPUs (Intel Xeon), summing to 19 min.", "r²SCAN single point (71 atoms, 180 k-points): 8.9 min on 16 vCPUs (Intel Xeon).", "r²SCAN relaxation in a fixed cell, 2 runs (24 k-points, 5 steps): 98 s (71 atoms) and 2.9 min (72 atoms) on 16 vCPUs (Intel Xeon).", "Together these used 6.1 vCPU-hours and 4 s of an H100.", "Its runs, timed or not, include those on the perfect crystal, but not any shared ones behind its element's energy.", "Besides those, the learned potential PET-OMat, relaxations with an atom of another element moved into the empty site: 6 min on 16 vCPUs (AMD EPYC), for 64 vacancies at once."]}}